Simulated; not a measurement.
{"formula": "CaAgScTe3", "space_group": "C2/m", "property": "electric field gradients and quadrupole couplings", "method": {"name": "r²SCAN+rVV10", "program": "dft", "known_error": "In our tests on 74 crystals, 83 quadrupole couplings of various elements lay typically 10% from the measured ones, and within 25% four times in five, though small ones can be far off."}, "notes": ["The gradients are for atoms at rest. Vzz is the tensor's principal value of largest size. A coupling is the size of eQVzz/h, for the isotope's tabulated quadrupole moment Q (Stone, IAEA, INDC(NDS)-0833, 2021). A site's number counts its element's sites in the structure's order.", "Spin–orbit coupling is left out, which can move the gradients at and beside Te. In our tests it moved some heavy elements' by next to nothing, and Bi's in Bi₂Se₃ by over half.", "The remaining notes are on the crystal's structure and ground state.", "r²SCAN+rVV10 puts Cu's and Ag's filled d levels too high, so such a compound's gap is typically 0.6 to 1.1 eV too narrow, and can close.", "With spin–orbit coupling a gap in r²SCAN+rVV10 is usually too narrow, so it needn't be nearer the real one than the gap without."], "structure": {"cell": {"a": 18.925, "b": 4.193, "c": 8.724, "beta": 102.19}, "sites": [["Ag", "4i", 0.0408, 0, 0.7135], ["Ca", "4i", 0.3717, 0, 0.9283], ["Sc", "4i", 0.3357, 0, 0.4117], ["Te", "2a", 0, 0, 0], ["Te", "2d", 0, 0.5, 0.5], ["Te", "4i", 0.1748, 0, 0.3601], ["Te", "4i", 0.1883, 0, 0.8333]], "relaxed_in": "r²SCAN+rVV10", "starting_structure": "a calculated one from the Open Quantum Materials Database"}, "values": {"sites": {"Ag": {"Vzz_1e21_V_per_m2": -2.95, "asymmetry": 0.63}, "Ca": {"Vzz_1e21_V_per_m2": 1.19, "asymmetry": 0.54, "isotope": "43Ca", "quadrupole_coupling_size_MHz": 1.17, "highest_NQR_line_MHz": 0.244}, "Sc": {"Vzz_1e21_V_per_m2": 1.04, "asymmetry": 0.33, "Vzz_axis": "at 71° to its shortest bond (to Te)", "isotope": "45Sc", "quadrupole_coupling_size_MHz": 5.51, "highest_NQR_line_MHz": 1.17}, "Te1": {"Vzz_1e21_V_per_m2": 22.8, "asymmetry": 0.08}, "Te2": {"Vzz_1e21_V_per_m2": -14.8, "asymmetry": 0.69}, "Te3": {"Vzz_1e21_V_per_m2": -2.07, "asymmetry": 0.0}, "Te4": {"Vzz_1e21_V_per_m2": 10.9, "asymmetry": 0.39}}}, "ground_state": {"method": "r²SCAN+rVV10", "program": "dft", "energy_above_hull_meV_per_atom": 63, "magnetic_order": "none"}, "run_times": {"this_property": ["r²SCAN+rVV10 single point with electric field gradients (12 atoms, 135 k-points): 8 s on 16 vCPUs (AMD EPYC)."]}}